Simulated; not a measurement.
{"formula": "ZrTiV4", "space_group": "I-4m2", "property": "relaxed structure and formation energy", "method": {"name": "r²SCAN", "program": "dft", "known_error": "On magnetic metals in our tests, it missed measured formation enthalpies by 0.08 eV per atom and volumes by 2% on average. Its competing phases and elements may have used any of our builds. Put on one zero, their energies agreed within 0.13 meV per atom in nine of ten, but about one magnetic run in fifty ended in another state."}, "notes": ["A learned potential took the relaxation's first steps, and DFT finished it. No distortion of lower symmetry was looked for, except any that an order of spins or orbitals brings, so the crystal may be unstable against one.", "The hull is built from a list of measured and predicted phases of these elements, in the same method. Most of those were relaxed by a learned potential and then loosely by DFT, which in a few left the potential's cell as it was.", "In our tests the cohesive energies of 22 transition metals missed by 0.4 eV per atom on average, and a compound carries its elements' errors in proportion.", "The states at the Fermi level are averaged over about 0.1 eV.", "The formation energy is relative to ω-Zr (lower in r²SCAN than its usual form), ω-Ti (lower in r²SCAN than its usual form) and bcc V.", "Our list of phases has no other structure of this formula, so none was compared.", "r²SCAN can give a metal moments that are too large, or that the real one lacks, and can choose the wrong order."], "caution": "Some of these results are doubtful; see the notes after them.", "structure": {"cell": {"a": 5.224, "c": 7.024}, "sites": [["Zr", "2a", 0, 0, 0], ["Ti", "2c", 0, 0.5, 0.25], ["V", "8i", 0.263, 0, 0.3879]], "relaxed_in": "r²SCAN", "before_relaxation": {"source": "a calculated one from the Alexandria database", "space_group": "F-43m", "cell": {"a": 7.232}, "sites": [["Zr", "4a", 0, 0, 0], ["Ti", "4c", 0.25, 0.25, 0.25], ["V", "16e", 0.6248, 0.6248, 0.6248]]}}, "values": {"formation_energy_eV_per_atom": 0.088, "energy_above_hull_meV_per_atom": 97, "cohesive_energy_eV_per_atom": 4.76, "band_gap_eV": 0.0, "states_at_fermi_level_per_eV_per_atom": 1.65, "unenhanced_sommerfeld_coefficient_mJ_per_K2_per_mol_of_atoms": 3.89, "density_g_per_cm3": 5.94, "volume_Å3_per_atom": 15.97, "magnetic_order": "antiferromagnetic", "kind_of_order_is_decided_in_this_method": false, "net_moment_μB_per_formula_unit": 0.0, "dimensions_of_bonding": 3, "is_polar": false, "nearest_neighbours_Å": {"V–V": 2.48, "Ti–V": 2.83, "Zr–V": 3.0}, "neighbours": {"Zr": "12 V (8 at 3.00 and 4 at 3.05 Å) and 4 Ti at 3.15 Å", "Ti": "12 V (4 at 2.83 and 8 at 3.11 Å) and 4 Zr at 3.15 Å", "V": "6 V at 2.48 to 2.75 Å, 3 Ti (1 at 2.83 and 2 at 3.11 Å) and 3 Zr (2 at 3.00 and 1 at 3.05 Å) [icosahedron]"}, "lowest_mixture_of_other_formulas": [{"formula": "TiV2", "space_group": "I4/mmm", "share_of_atoms": 0.5, "formation_energy_eV_per_atom": -0.016, "structure_is_from": "Alexandria"}, {"formula": "V", "share_of_atoms": 0.333}, {"formula": "Zr", "share_of_atoms": 0.167}], "energy_above_that_mixture_meV_per_atom": 97}, "notes_on_the_results": {"notes": ["The crystal's relaxation began in space group F-43m with 6 atoms in the primitive cell, and didn't keep that symmetry.", "The magnetic order is undecided, since the lowest states are too close to rank with confidence.", "Against the structure on which the magnetic orders were first compared, the lowest one's relaxation strains the crystal by up to 2.9% and shifts atoms by up to 0.11 Å."]}, "run_times": {"relaxation_and_ground_state": ["The learned potential PET-OMat, first guess at the structure, which DFT may not use (6 atoms): 12 s on 4 vCPUs (AMD EPYC).", "r²SCAN single point, 16 runs (6 atoms): from 8 s (8×8×8 k-mesh, light settings) to 41 s (1,024 k-points, spin-polarised) on 4 vCPUs (AMD EPYC), summing to 5.8 min.", "r²SCAN single point (6 atoms, 10×10×10 k-mesh, spin-polarised): 24 s on 16 vCPUs (AMD EPYC).", "r²SCAN relaxation (6 atoms, 432 k-points, spin-polarised, 4 steps): 21 s on 4 vCPUs (AMD EPYC).", "r²SCAN relaxation, 2 runs (6 atoms, 432 k-points, spin-polarised): 22 s (10 steps) and 33 s (9 steps) on 16 vCPUs (AMD EPYC).", "r²SCAN single point with band energies (6 atoms, 10×10×10 k-mesh, bands at 371 k-points, spin-polarised): 29 s on 16 vCPUs (AMD EPYC).", "Together these used 54 vCPU-minutes."]}}